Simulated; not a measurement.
{"formula": "KCuZrS3", "space_group": "Cmcm", "property": "point defect", "of": {"defect": "K vacancy"}, "method": {"name": "DD-RSH-CAM supercell at one k-point, with the atoms held where r²SCAN left them after a search in PBEsol, and corrected for its size", "program": "VASP 6.6.1, with our DFT code for the band gap and the permittivities, and pydefect 0.10.1 for the correction"}, "notes": ["Charges from +1 to −1 were calculated, in a supercell of 60 atoms whose images lie 9.8 Å apart. There, at one mean-value k-point, away from Γ, VASP relaxed five defect structures with PBEsol, and then, with r²SCAN, the best at each charge that the defect held. A relaxation stops, often at its first step in the second functional, once it is predicted to gain under 4 meV more in the first or 8 meV in the second, and that gain is counted. One that runs out of steps may have up to 50 meV left. The size correction (after Kumagai and Oba) uses a static permittivity of 7 to 56 by axis.", "A shallow level's depth isn't the hybrid's own, since the model takes its mass and permittivity from the study in r²SCAN.", "The remaining notes are on the crystal's structure and ground state.", "r²SCAN puts Cu's and Ag's filled d levels too high, so such a compound's gap is typically 0.6 to 1.1 eV too narrow, and can close."], "caution": "Some of these results are doubtful; see the notes after them.", "structure": {"cell": {"a": 3.753, "b": 14.108, "c": 9.807}, "sites": [["K", "4c", 0, 0.2557, 0.25], ["Cu", "4c", 0, 0.5342, 0.25], ["Zr", "4a", 0, 0, 0], ["S", "4c", 0, 0.9368, 0.25], ["S", "8f", 0, 0.379, 0.5544]], "relaxed_in": "r²SCAN", "starting_structure": "a calculated one from the Materials Project"}, "values": {"host_band_gap_eV": 1.91, "stable_charges": [0, -1], "transition_levels": [{"charges": "0/-1", "above_valence_band_eV": 0.01, "below_conduction_band_eV": 1.9, "kind": "shallow acceptor"}]}, "ground_state": {"method": "r²SCAN", "program": "our DFT code", "energy_above_hull_meV_per_atom": 0, "magnetic_order": "none"}, "notes_on_the_results": {"notes": ["VASP then ran DD-RSH-CAM on two of the defect's structures and on the perfect cell, with the atoms held. Those are the states that were stable in r²SCAN or might become so, and the hybrid hasn't tested any other charge. The valence-band top is the perfect cell's highest level, moved by r²SCAN's step from its k-point to the true top, and the gap of 1.9 eV is DD-RSH-CAM's by our DFT code. DD-RSH-CAM's share of exact exchange falls from 100% at short range to 14% at long range, which is the inverse of the crystal's electronic permittivity, and is half way between at 0.4 Å. Where a band edge is made of d levels whose shell isn't full, DD-RSH-CAM's gap can be far too wide: by 1 to 3 eV in the monoxides from MnO to NiO (Liu et al., 2020, J. Phys.: Condens. Matter 32, 015502). In our tests it is 0.7 eV too wide in TiO₂, whose shell is empty, and in LiCoO₂, whose cobalt has no moment, it is 6.5 eV where HSE06 gives 4.2. In our tests DD-RSH-CAM gives Cu₂O its measured gap, but makes those of CuCl, CuBr and CuI 0.5 to 0.8 eV too wide.", "As the Fermi level rises through the gap, the defect's charge goes from 0 to −1. (0/−1) is shallow: no deeper state of its hole was found, and a hydrogen-like model with a calculated band mass of 0.61 free-electron masses binds it by roughly 0.012 eV. No positive state was found to be stable in the gap.", "Counting from the valence-band top, the study from r²SCAN's energies, in HSE06's gap of 1.5 eV, has (0/−1) shallow, about 0.012 eV from the valence-band top by a hydrogen-like model.", "At a charge of −1, its 8 nearest S (at first 3.17 to 3.46 Å away) move about 0.05 Å outwards, its 2 nearest Cu (at first 3.65 Å away) move by under 0.05 Å on average, and its 2 nearest K (at first 3.75 Å away) move about 0.25 Å inwards.", "In DD-RSH-CAM some of the charge is in a band at a charge of 0, so that state is left out.", "These further numbers aren't settled. A state at a charge of 0 isn't counted, since some of the charge is in a band. If it is counted, then by DD-RSH-CAM's own states, at 0 and −1, (0/−1) lies 0.20 eV above the valence-band top. The energy of so spread a hole depends on the cell. At its one k-point, the perfect crystal's highest filled level lies 0.12 eV below the valence-band top, and the hole gains up to 0.23 eV by exchange with itself."], "on_the_method": {"known_error": "This sort of defect wasn't checked systematically, but donors' levels deeper than 0.1 eV were 0.4 eV from measured ones on average, and anion vacancies' 0.2 eV."}}, "run_times": {"this_property": ["Our DFT code, r²SCAN DFPT permittivity and Born charges with their ground state (12 atoms, 120 k-points, 675-point k-mesh for the density and further k-points of its own for the field's response): 1.8 min on 16 vCPUs (AMD EPYC).", "Our DFT code, RPA@r²SCAN dielectric matrix at one q-point with its ground state (12 atoms, 3 k-points, 1,083 empty bands, 150 eV screening cutoff): 16 s on 16 vCPUs (AMD EPYC).", "Our DFT code, DD-RSH-CAM single point (12 atoms, 81 k-points): 98 s on 16 vCPUs (AMD EPYC).", "Our DFT code, DD-RSH-CAM's screened stand-in single point with band energies (12 atoms, 81 k-points, bands at 2 k-points): 4.3 min on 16 vCPUs (Intel Xeon).", "Our DFT code, r²SCAN single point (12 atoms, 48 k-points): 14 s on 4 vCPUs (Intel Xeon Platinum 8375C).", "Our DFT code, HSE06 single point with band energies (12 atoms, 81 k-points, bands at 2 k-points): 2.0 min on 16 vCPUs (Intel Xeon).", "Our DFT code, r²SCAN single point with band energies (12 atoms, 80 k-points, bands at 4 k-points): 18 s on 4 vCPUs (Intel Xeon).", "Our DFT code, r²SCAN DFPT Γ-point phonons, permittivity and Born charges with their ground state (12 atoms, 120 k-points, 675-point k-mesh for the density and further k-points of its own for the field's response): 2.8 min on 16 vCPUs (AMD EPYC).", "pydefect, finite-size charge corrections, 5 runs: 2 to 4 s each on 4 vCPUs, summing to 15 s.", "Its runs, timed or not, include those on the perfect crystal, and the semilocal search for the defect's structures."]}}